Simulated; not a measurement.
{"formula": "Cs3KZn2F9", "space_group": "P-3m1", "property": "magnetic ground state among collinear orders", "method": {"name": "r²SCAN", "program": "dft", "known_error": "On oxides and halides that come out as metals without a U in our tests, it told rightly whether a magnet has a net moment or is an antiferromagnet in 25 of 44, and gave moments to 32 of 38 that have no magnetic order. Its competing phases and elements may have used any of our builds. Put on one zero, their energies agreed within 0.13 meV per atom in nine of ten, but about one magnetic run in fifty ended in another state."}, "notes": ["The moments are spins alone, and a site's is that within a sphere whose radius is about 0.4 of its atom's shortest bond.", "A label such as F1 counts that element's sites, in the structure's order.", "Without a U, r²SCAN can turn an insulating oxide or halide with moments into a metal.", "r²SCAN can give a metal moments that are too large, or that the real one lacks, and can choose the wrong order."], "caution": "Some of these results are doubtful; see the notes after them.", "structure": {"cell": {"a": 6.17, "c": 7.712}, "sites": [["Cs", "1a", 0, 0, 0], ["Cs", "2d", "1/3", "2/3", 0.3409], ["K", "1b", 0, 0, 0.5], ["Zn", "2d", "1/3", "2/3", 0.8528], ["F", "3e", 0.5, 0, 0], ["F", "6i", 0.1854, 0.8146, 0.7067]], "relaxed_in": "r²SCAN", "starting_structure": "a calculated one from the Alexandria database"}, "values": {"magnetic_order": "ferromagnetic", "kind_of_order_is_decided_in_this_method": false, "net_moment_μB_per_formula_unit": 1.0, "magnetisation_T": 0.046, "site_moments_μB": {"Zn": 0.15, "F1": 0.09, "F2": 0.08}, "spin_polarisation_at_fermi_level_percent": -100, "whole_band_gap_of_the_insulating_spin_eV": 6.3, "list_of_orders": [{"order": "parallel spins", "energy_meV_per_magnetic_atom": 0}, {"order": "no moments", "energy_meV_per_magnetic_atom": 45}]}, "ground_state": {"method": "r²SCAN", "program": "dft", "energy_above_hull_meV_per_atom": 19}, "notes_on_the_results": {"notes": ["By their coarse meshes of k-points, the list's energies can be several meV off.", "The polarisation is averaged over about 0.1 eV, and is negative since it favours the minority spin.", "The magnetic order is undecided, since a rougher run with opposed spins, which are slight within the atomic spheres, ended near or below parallel spins and wasn't followed up. The values are for the lowest of the other states. The pairs that F bridges at over 140° are Zn–F–Zn at 4.22 Å (180°).", "No state is clearly lower than this one, of those found from nine collinear starts. The list's distances and energies, per Zn, are from rougher runs with fewer k-points, on the structure relaxed from parallel spins. With the full k-points, and relaxed only where that promised a gain, the best other state lies 45 meV per Zn higher. One rougher run, whose opposed spins are slight within the atomic spheres, ended 1.6 meV per Zn above parallel spins, and isn't counted among the other states. So parallel spins may lead by less or not at all.", "The ground state's Fermi level lies about 0.1 eV below a gap of about 5.8 eV, with 1 hole between them for every 15 atoms. It is a half-metal, with its gap in the majority spin."]}}